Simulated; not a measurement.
{"formula": "MnPdTe6", "space_group": "R-3", "property": "electric field gradients and quadrupole couplings", "method": {"name": "r²SCAN+rVV10", "program": "our DFT code", "known_error": "In our tests on 74 crystals, none a known magnet or with a U, 83 quadrupole couplings lay typically 10% from the measured ones, but small ones can be far off, and in four salts with nearly degenerate d orbitals Fe's Mössbauer splittings were mostly 1.6 to 3 times too large."}, "notes": ["The gradients are for atoms at rest. Vzz is the tensor's principal value of largest size. A coupling is the size of eQVzz/h, for the isotope's tabulated quadrupole moment Q (Stone, IAEA, INDC(NDS)-0833, 2021).", "Spin–orbit coupling is left out, which can move the gradients at and beside Te. In our tests it moved some heavy elements' by next to nothing, and Bi's in Bi₂Se₃ by over half.", "The gradient at Pd is what is left of large parts that cancel. In our repeats of gradients over 0.3 × 10²¹ V/m² that passed our other checks, our DFT code's and VASP's sizes differed by over a quarter at 3 of 36 sites of Pd and 12 of 55 of Pt.", "The gradients are those of the magnetic state, whose order, uneven filling of the orbitals or slight distortion can give a site a gradient or an asymmetry that the structure's symmetry forbids. Where it makes a site's atoms differ, the largest is given. An NQR line leaves out the hyperfine field of that order, which would split it.", "The remaining notes are on the crystal's structure and ground state.", "r²SCAN+rVV10 can give a metal moments that are too large, or that the real one lacks, and can choose the wrong order."], "caution": "Some of these results are doubtful; see the notes after them.", "values": {"sites": {"Mn": {"Vzz_1e21_V_per_m2": 0.98, "asymmetry": 0.0, "Vzz_axis": "along c", "isotope": "55Mn", "quadrupole_coupling_size_MHz": 7.84, "highest_NQR_line_MHz": 2.35}, "Pd": {"Vzz_1e21_V_per_m2": -0.95, "asymmetry": 0.0, "isotope": "105Pd", "quadrupole_coupling_size_MHz": 15.2, "highest_NQR_line_MHz": 4.55}, "Te": {"Vzz_1e21_V_per_m2": -21.1, "asymmetry": 0.73}}}, "structure": {"cell": {"a": 6.713, "c": 15.794}, "sites": [["Mn", "3a", 0, 0, 0], ["Pd", "3b", 0, 0, 0.5], ["Te", "18f", 0.0062, 0.3101, 0.7488]], "relaxed_in": "r²SCAN+rVV10", "starting_structure": "a calculated one from the Alexandria database"}, "ground_state": {"method": "r²SCAN+rVV10", "program": "our DFT code", "energy_above_hull_meV_per_atom": 124, "magnetic_order": "ferromagnetic"}, "notes_on_the_results": {"notes": ["By Löwdin's projections, Mn's d orbitals hold 5.69 electrons, and dxy + dx²−y² − (dxz + dyz)/2 − dz² is +0.04, with z along the axis of Vzz. These counts move charge from anions to cations, so they compare only between sites with like neighbours, and to about 0.03 electron. A positive imbalance makes Vzz more positive, but uneven p orbitals, which aren't counted, often outweigh it.", "At Pd and Te, a coarser mesh of k-points may change the gradient by up to a quarter, or by 0.04 × 10²¹ V/m² where it is small."]}, "run_times": {"this_property": ["Our DFT code, r²SCAN+rVV10 single point with electric field gradients, 2 runs (8 atoms, spin-polarised): 94 s (13×13×13 k-mesh) and 1.9 min (10×10×10 k-mesh) on 16 vCPUs.", "Our DFT code, r²SCAN+rVV10 single point (8 atoms, 8×8×8 k-mesh, spin-polarised): 96 s on 16 vCPUs (Intel Xeon).", "Together these used 81 vCPU-minutes."]}}